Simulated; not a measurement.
{"material": "amorphous Ta₀.₈Zr₀.₂O₂.₄ on Ga₂AsP", "family": "amorphous insulators on silicon, germanium and other cubic channels", "design": {"channel": "Ga2AsP", "host": "Ta", "guest": "Zr", "share": 0.2, "nitrogen": 0}, "what": "one periodic stack of amorphous Ta₀.₈Zr₀.₂O₂.₄ and Ga₂AsP(001), with two interfaces", "formula": "Ga48Ta28Zr7As20O96P20", "method": "A stack is periodic, with two abrupt interfaces on Ga₂AsP(001), and has no native oxide, interlayer, hydrogen or fixed charge. Both of the channel's faces end in Ga. The insulator has just enough extra anions to take the electrons of the faces' cut bonds. The channel is an unstrained, ordered cell of eight atoms, and not a random alloy. The insulator was melted and quenched between the faces by the learned potential PET-MAD, with every mass set to 25 u, under restraints that keep the channel whole, its back bonds free of anions, the anions apart and the film unpolarised. Then r²SCAN relaxed it for up to about eight steps at one k-point, with the channel's inner planes held, and lined up the two sides by the potentials at their atoms. The insulator's edges are medians over 6 cells of the glass alone, which PET-MAD quenched and r²SCAN relaxed. They are from PBE0 with 1/ε∞ of exact exchange, in one snapshot of PET-MAD's zero-point and 300 K vibrations. The channel's edges are HSE06's at r²SCAN's lattice, with the valence edge raised as spin–orbit coupling raises r²SCAN's. The code is our DFT code, but for the channel's lattice and spin–orbit shift and the glass's ε∞, which are VASP's.", "check_against_measurements": {"summary": "This method failed its check, against internal photoemission from one group on 12 channels and photoemission from seven groups on silicon. Between channels, a change in the insulator's conduction edge over the channel's valence edge was 0.68 eV off (root mean square), where 0.5 was allowed and predicting no change gives 0.70. A change of insulator was 0.69 eV off for electrons, against 0.64, and 0.87 for holes, against 0.92. Without silica, both were about twice as far off as predicting no change. Against internal photoemission, the conduction edges of insulators other than silica lay 0.5 eV too low on silicon, on average, and 0.5 eV too high on germanium. Barriers for holes were 0.7 eV too high on average, and Al₂O₃'s and HfO₂'s on silicon 0.9 to 2.3 eV too high. Nine of the alloy channels weren't compared, SiGe among them. The channel's gap, which the barrier for electrons subtracts, is unchecked, as are the density, the permittivity and the bonds.", "properties": {}}, "caveats": ["The potential feels no long-range field, and it sets where the ions near the interface end up, and so the interface's dipole. Melting eight pairs again in r²SCAN moved their mean barriers by up to 0.7 eV, and the standard errors leave that out.", "A stack has a gap if r²SCAN gives it over 0.3 eV at its one k-point. The others are averaged in, and the mean is unsound if they are the majority.", "By our own rule, a cell is partly crystallised if its cations' strongest Bragg peak is over half a perfect crystal's. Glassy ones have 0.15 to 0.4 of it, and some lie between.", "The hybrid's gaps of these glasses can miss those of real films by about 2 eV either way. Silica's is 9.9 eV against a measured 8.9 (Afanas'ev and Stesmans, 2000)."], "this_stack": {"electron_barrier_ev": 1.016, "hole_barrier_ev": 2.732, "r2scan_gap_at_one_k_point_ev": 2.003}, "mean_of_all_stacks": {"electron_barrier_ev": 0.809, "hole_barrier_ev": 2.939, "percent_with_a_gap": 100.0}, "partly_crystallised": false, "strongest_bragg_peak_of_the_cations": 0.25, "mean_atom_of_the_channel_faces": {"bonds_to_insulator_anions": 2.0, "bonds_to_insulator_cations": 0.0, "bonds_along_the_face": 0.0, "share_with_under_four_bonds": 0.0}, "largest_force_left_ev_angstrom": 0.046, "quench_ps": 13.8, "structure_from_learned_potential": {"lattice_angstrom": [[11.115, 0.0, 0.0], [0.0, 11.115, 0.0], [0.0, 0.0, 31.502]], "sites_fractional": [["Ga", 0.0134, 0.0006, 0.4414], ["Ga", 0.2312, 0.23, 0.4396], ["Ga", 0.0255, 0.5042, 0.4463], ["Ga", 0.2207, 0.7152, 0.433], ["Ga", 0.5269, 0.0254, 0.4434], ["Ga", 0.7283, 0.2452, 0.4399], ["Ga", 0.4948, 0.4994, 0.4374], ["Ga", 0.7057, 0.7158, 0.4441], ["P", 0.1237, 0.3708, 0.3982], ["As", 0.3756, 0.119, 0.3978], ["P", 0.1208, 0.8712, 0.3963], ["As", 0.371, 0.6161, 0.3907], ["P", 0.6215, 0.3757, 0.3957], ["As", 0.8702, 0.1207, 0.4], ["P", 0.621, 0.872, 0.3999], ["As", 0.8687, 0.6157, 0.4035], ["Ga", 0.0002, 0.2466, 0.3543], ["Ga", 0.2437, 0.9962, 0.353], ["Ga", 0.994, 0.7449, 0.3551], ["Ga", 0.2412, 0.4911, 0.351], ["Ga", 0.5012, 0.2483, 0.353], ["Ga", 0.7445, 0.9947, 0.3541], ["Ga", 0.5019, 0.7508, 0.3527], ["Ga", 0.7462, 0.5008, 0.3537], ["P", 0.125, 0.125, 0.3087], ["As", 0.375, 0.375, 0.3087], ["P", 0.125, 0.625, 0.3087], ["As", 0.375, 0.875, 0.3087], ["P", 0.625, 0.125, 0.3087], ["As", 0.875, 0.375, 0.3087], ["P", 0.625, 0.625, 0.3087], ["As", 0.875, 0.875, 0.3087], ["Ga", 0.0044, 0.0, 0.2646], ["Ga", 0.2456, 0.25, 0.2646], ["Ga", 0.0044, 0.5, 0.2646], ["Ga", 0.2456, 0.75, 0.2646], ["Ga", 0.5044, 0.0, 0.2646], ["Ga", 0.7456, 0.25, 0.2646], ["Ga", 0.5044, 0.5, 0.2646], ["Ga", 0.7456, 0.75, 0.2646], ["P", 0.125, 0.375, 0.2205], ["As", 0.375, 0.125, 0.2205], ["P", 0.125, 0.875, 0.2205], ["As", 0.375, 0.625, 0.2205], ["P", 0.625, 0.375, 0.2205], ["As", 0.875, 0.125, 0.2205], ["P", 0.625, 0.875, 0.2205], ["As", 0.875, 0.625, 0.2205], ["Ga", 0.0044, 0.25, 0.1764], ["Ga", 0.2456, 0.0, 0.1764], ["Ga", 0.0044, 0.75, 0.1764], ["Ga", 0.2456, 0.5, 0.1764], ["Ga", 0.5044, 0.25, 0.1764], ["Ga", 0.7456, 0.0, 0.1764], ["Ga", 0.5044, 0.75, 0.1764], ["Ga", 0.7456, 0.5, 0.1764], ["P", 0.125, 0.125, 0.1323], ["As", 0.375, 0.375, 0.1323], ["P", 0.125, 0.625, 0.1323], ["As", 0.375, 0.875, 0.1323], ["P", 0.625, 0.125, 0.1323], ["As", 0.875, 0.375, 0.1323], ["P", 0.625, 0.625, 0.1323], ["As", 0.875, 0.875, 0.1323], ["Ga", 0.001, 0.0031, 0.0866], ["Ga", 0.2399, 0.2589, 0.0869], ["Ga", 0.0025, 0.5048, 0.0896], ["Ga", 0.2483, 0.7492, 0.0893], ["Ga", 0.5009, 0.0061, 0.086], ["Ga", 0.751, 0.2429, 0.0892], ["Ga", 0.5022, 0.5027, 0.0876], ["Ga", 0.7409, 0.759, 0.0866], ["P", 0.1173, 0.3878, 0.0434], ["As", 0.3711, 0.1391, 0.0418], ["P", 0.1311, 0.8776, 0.0468], ["As", 0.3716, 0.6287, 0.042], ["P", 0.6329, 0.3734, 0.0481], ["As", 0.8733, 0.1296, 0.0385], ["P", 0.6237, 0.8878, 0.0384], ["As", 0.8801, 0.6372, 0.0469], ["Ga", 0.9735, 0.2887, 0.9967], ["Ga", 0.2521, 0.9942, 0.0017], ["Ga", 0.0222, 0.7479, 0.0024], ["Ga", 0.2113, 0.535, 0.9986], ["Ga", 0.5195, 0.2576, 0.0018], ["Ga", 0.7203, 0.0368, 0.9909], ["Ga", 0.4777, 0.7771, 0.9996], ["Ga", 0.7671, 0.4915, 0.0087], ["O", 0.7426, 0.0464, 0.5212], ["O", 0.7142, 0.2018, 0.7608], ["O", 0.135, 0.9591, 0.6456], ["O", 0.9397, 0.988, 0.8817], ["Ta", 0.5216, 0.182, 0.909], ["O", 0.5101, 0.7802, 0.7832], ["O", 0.7344, 0.7575, 0.9238], ["O", 0.1878, 0.2795, 0.83], ["O", 0.2008, 0.7143, 0.6757], ["O", 0.2907, 0.4812, 0.8606], ["O", 0.7906, 0.8495, 0.8528], ["O", 0.39, 0.4224, 0.4747], ["Ta", 0.8697, 0.8572, 0.9149], ["O", 0.0022, 0.2093, 0.8846], ["Ta", 0.0721, 0.2953, 0.7217], ["O", 0.4249, 0.7289, 0.632], ["Ta", 0.435, 0.6473, 0.7421], ["O", 0.8829, 0.0721, 0.6199], ["O", 0.1123, 0.437, 0.6758], ["Ta", 0.6522, 0.6113, 0.9232], ["O", 0.8779, 0.0066, 0.7515], ["Ta", 0.8719, 0.3907, 0.5362], ["O", 0.3593, 0.5419, 0.7029], ["O", 0.1253, 0.8665, 0.7302], ["Ta", 0.8344, 0.132, 0.8944], ["O", 0.2996, 0.2633, 0.9112], ["O", 0.2691, 0.6471, 0.7632], ["O", 0.7407, 0.7838, 0.4965], ["O", 0.0581, 0.6434, 0.7414], ["O", 0.1668, 0.1898, 0.7517], ["O", 0.2333, 0.9445, 0.5138], ["O", 0.8321, 0.1172, 0.8281], ["O", 0.4814, 0.7078, 0.5419], ["O", 0.795, 0.2984, 0.8725], ["O", 0.5284, 0.8696, 0.8644], ["O", 0.714, 0.9157, 0.7871], ["O", 0.9372, 0.849, 0.969], ["Ta", 0.1287, 0.6525, 0.895], ["O", 0.4937, 0.325, 0.9479], ["O", 0.574, 0.3841, 0.5236], ["O", 0.9366, 0.3113, 0.7534], ["Zr", 0.1319, 0.4502, 0.8203], ["O", 0.8879, 0.4251, 0.9767], ["O", 0.3613, 0.0737, 0.8026], ["Ta", 0.1973, 0.1216, 0.8106], ["O", 0.64, 0.6371, 0.8427], ["O", 0.2003, 0.0673, 0.8695], ["O", 0.514, 0.5292, 0.8951], ["O", 0.1177, 0.6482, 0.9685], ["Ta", 0.5626, 0.4742, 0.8341], ["O", 0.6033, 0.1602, 0.4664], ["O", 0.0456, 0.1224, 0.5571], ["O", 0.2983, 0.0062, 0.7249], ["O", 0.6147, 0.0767, 0.5978], ["O", 0.2878, 0.2234, 0.4977], ["O", 0.1309, 0.6432, 0.8337], ["Ta", 0.1532, 0.1728, 0.9142], ["Ta", 0.13, 0.7656, 0.7798], ["Ta", 0.398, 0.9406, 0.7654], ["Ta", 0.7114, 0.0489, 0.7414], ["Ta", 0.3711, 0.4209, 0.9071], ["Ta", 0.2377, 0.8845, 0.6854], ["O", 0.5002, 0.3221, 0.8644], ["O", 0.5961, 0.1369, 0.9688], ["O", 0.983, 0.8107, 0.8046], ["Ta", 0.5843, 0.6986, 0.648], ["O", 0.4847, 0.9527, 0.4926], ["O", 0.2653, 0.8582, 0.7986], ["O", 0.782, 0.2942, 0.4928], ["O", 0.1645, 0.0622, 0.9582], ["Ta", 0.8236, 0.9061, 0.5235], ["O", 0.2557, 0.7435, 0.5554], ["O", 0.8535, 0.2209, 0.9445], ["O", 0.7754, 0.2817, 0.5709], ["O", 0.7788, 0.5155, 0.9072], ["O", 0.4228, 0.051, 0.9099], ["Ta", 0.7409, 0.9924, 0.6249], ["Ta", 0.8962, 0.9586, 0.8096], ["Ta", 0.4266, 0.0568, 0.599], ["O", 0.1797, 0.2533, 0.6274], ["O", 0.0143, 0.1954, 0.6785], ["Ta", 0.1453, 0.4029, 0.6075], ["O", 0.2381, 0.5486, 0.6147], ["O", 0.4692, 0.2117, 0.5574], ["O", 0.7786, 0.9987, 0.9372], ["O", 0.0746, 0.4921, 0.8974], ["O", 0.1162, 0.1189, 0.4641], ["O", 0.3633, 0.8908, 0.9768], ["Zr", 0.4013, 0.8637, 0.9125], ["O", 0.2992, 0.4985, 0.9511], ["O", 0.7832, 0.5299, 0.5372], ["O", 0.6459, 0.5704, 0.9794], ["O", 0.9623, 0.4092, 0.831], ["O", 0.9644, 0.9311, 0.4923], ["O", 0.6546, 0.1198, 0.8843], ["O", 0.5438, 0.0093, 0.7466], ["O", 0.4743, 0.5299, 0.7886], ["Zr", 0.8286, 0.2936, 0.8063], ["O", 0.077, 0.299, 0.9508], ["Zr", 0.6017, 0.5616, 0.5363], ["O", 0.3889, 0.8038, 0.7168], ["Ta", 0.3509, 0.6452, 0.5857], ["O", 0.12, 0.6247, 0.463], ["O", 0.7162, 0.0462, 0.6813], ["Ta", 0.379, 0.8413, 0.5162], ["O", 0.2736, 0.1006, 0.5761], ["O", 0.6011, 0.5985, 0.4696], ["O", 0.9865, 0.4169, 0.4935], ["O", 0.2381, 0.3741, 0.5576], ["O", 0.8125, 0.8753, 0.5817], ["Ta", 0.3909, 0.3504, 0.5286], ["Ta", 0.635, 0.8042, 0.8273], ["O", 0.4257, 0.5004, 0.5625], ["Zr", 0.6523, 0.2063, 0.5347], ["O", 0.6745, 0.8367, 0.647], ["Ta", 0.1826, 0.5704, 0.7095], ["O", 0.3434, 0.7616, 0.4678], ["O", 0.0523, 0.0365, 0.8051], ["O", 0.2651, 0.7573, 0.8993], ["O", 0.9925, 0.4053, 0.5832], ["O", 0.9923, 0.7423, 0.8967], ["O", 0.4363, 0.9162, 0.5725], ["O", 0.5807, 0.638, 0.7035], ["O", 0.5076, 0.7414, 0.9421], ["O", 0.1577, 0.4338, 0.7556], ["Ta", 0.1811, 0.0989, 0.5243], ["O", 0.63, 0.5994, 0.6046], ["Zr", 0.9232, 0.3841, 0.9093], ["Zr", 0.0612, 0.109, 0.6248], ["O", 0.3756, 0.9979, 0.6496], ["O", 0.6903, 0.4132, 0.8066]]}, "structure_after_r2scan": {"lattice_angstrom": [[11.115, 0.0, 0.0], [0.0, 11.115, 0.0], [0.0, 0.0, 31.502]], "sites_fractional": [["Ga", 0.0135, 0.9981, 0.4411], ["Ga", 0.234, 0.2271, 0.44], ["Ga", 0.0219, 0.4972, 0.4446], ["Ga", 0.2187, 0.7097, 0.434], ["Ga", 0.5275, 0.0207, 0.4412], ["Ga", 0.7273, 0.2414, 0.4389], ["Ga", 0.4939, 0.4947, 0.4365], ["Ga", 0.705, 0.71, 0.444], ["P", 0.1262, 0.3673, 0.3978], ["As", 0.376, 0.118, 0.3971], ["P", 0.1236, 0.8692, 0.3968], ["As", 0.3715, 0.6169, 0.391], ["P", 0.6219, 0.3733, 0.3949], ["As", 0.8715, 0.1193, 0.3997], ["P", 0.6251, 0.8693, 0.3991], ["As", 0.8671, 0.6126, 0.403], ["Ga", 0.0008, 0.2456, 0.3539], ["Ga", 0.2433, 0.9958, 0.3529], ["Ga", 0.9949, 0.744, 0.3553], ["Ga", 0.2412, 0.4914, 0.351], ["Ga", 0.5006, 0.2471, 0.3524], ["Ga", 0.7455, 0.9948, 0.3536], ["Ga", 0.5029, 0.7507, 0.3524], ["Ga", 0.7451, 0.5, 0.353], ["P", 0.125, 0.125, 0.3087], ["As", 0.375, 0.375, 0.3087], ["P", 0.125, 0.625, 0.3087], ["As", 0.375, 0.875, 0.3087], ["P", 0.625, 0.125, 0.3087], ["As", 0.875, 0.375, 0.3087], ["P", 0.625, 0.625, 0.3087], ["As", 0.875, 0.875, 0.3087], ["Ga", 0.0044, 0.0, 0.2646], ["Ga", 0.2456, 0.25, 0.2646], ["Ga", 0.0044, 0.5, 0.2646], ["Ga", 0.2456, 0.75, 0.2646], ["Ga", 0.5044, 0.0, 0.2646], ["Ga", 0.7456, 0.25, 0.2646], ["Ga", 0.5044, 0.5, 0.2646], ["Ga", 0.7456, 0.75, 0.2646], ["P", 0.125, 0.375, 0.2205], ["As", 0.375, 0.125, 0.2205], ["P", 0.125, 0.875, 0.2205], ["As", 0.375, 0.625, 0.2205], ["P", 0.625, 0.375, 0.2205], ["As", 0.875, 0.125, 0.2205], ["P", 0.625, 0.875, 0.2205], ["As", 0.875, 0.625, 0.2205], ["Ga", 0.0044, 0.25, 0.1764], ["Ga", 0.2456, 0.0, 0.1764], ["Ga", 0.0044, 0.75, 0.1764], ["Ga", 0.2456, 0.5, 0.1764], ["Ga", 0.5044, 0.25, 0.1764], ["Ga", 0.7456, 0.0, 0.1764], ["Ga", 0.5044, 0.75, 0.1764], ["Ga", 0.7456, 0.5, 0.1764], ["P", 0.125, 0.125, 0.1323], ["As", 0.375, 0.375, 0.1323], ["P", 0.125, 0.625, 0.1323], ["As", 0.375, 0.875, 0.1323], ["P", 0.625, 0.125, 0.1323], ["As", 0.875, 0.375, 0.1323], ["P", 0.625, 0.625, 0.1323], ["As", 0.875, 0.875, 0.1323], ["Ga", 0.0016, 0.0024, 0.0867], ["Ga", 0.2414, 0.2567, 0.0876], ["Ga", 0.0017, 0.5062, 0.09], ["Ga", 0.2491, 0.7486, 0.0897], ["Ga", 0.5018, 0.006, 0.0862], ["Ga", 0.7518, 0.2413, 0.0893], ["Ga", 0.5026, 0.5025, 0.088], ["Ga", 0.7412, 0.7586, 0.0866], ["P", 0.1209, 0.389, 0.045], ["As", 0.372, 0.1379, 0.0416], ["P", 0.1319, 0.876, 0.047], ["As", 0.3734, 0.629, 0.0423], ["P", 0.6325, 0.3719, 0.049], ["As", 0.8754, 0.1288, 0.038], ["P", 0.6255, 0.8886, 0.0384], ["As", 0.8815, 0.6384, 0.0462], ["Ga", 0.9803, 0.2908, 0.9996], ["Ga", 0.2536, 0.9918, 0.0021], ["Ga", 0.0266, 0.746, 0.0016], ["Ga", 0.2127, 0.5352, 1.0], ["Ga", 0.5211, 0.2559, 0.0022], ["Ga", 0.7236, 0.0353, 0.9899], ["Ga", 0.4793, 0.7778, 0.0003], ["Ga", 0.7667, 0.4897, 0.0103], ["O", 0.7315, 0.0304, 0.519], ["O", 0.7123, 0.2022, 0.7602], ["O", 0.1403, 0.9478, 0.6438], ["O", 0.9398, 0.9865, 0.88], ["Ta", 0.5233, 0.1808, 0.9101], ["O", 0.513, 0.7747, 0.7841], ["O", 0.748, 0.7482, 0.9263], ["O", 0.1964, 0.2774, 0.8296], ["O", 0.2123, 0.704, 0.6737], ["O", 0.2809, 0.4876, 0.8653], ["O", 0.7953, 0.8418, 0.8533], ["O", 0.3917, 0.4108, 0.4727], ["Ta", 0.876, 0.855, 0.9153], ["O", 0.0056, 0.2086, 0.8848], ["Ta", 0.0768, 0.2865, 0.7214], ["O", 0.4429, 0.7197, 0.634], ["Ta", 0.4408, 0.64, 0.743], ["O", 0.8899, 0.0627, 0.6214], ["O", 0.1194, 0.4269, 0.6744], ["Ta", 0.6513, 0.6102, 0.9253], ["O", 0.8799, 0.0072, 0.7526], ["Ta", 0.8793, 0.3804, 0.5354], ["O", 0.3671, 0.5312, 0.7039], ["O", 0.1289, 0.8571, 0.7272], ["Ta", 0.8366, 0.1319, 0.8932], ["O", 0.3016, 0.2618, 0.9117], ["O", 0.2721, 0.6383, 0.7619], ["O", 0.7404, 0.7687, 0.4976], ["O", 0.0644, 0.6345, 0.7384], ["O", 0.1672, 0.1803, 0.7528], ["O", 0.2352, 0.9312, 0.5129], ["O", 0.8347, 0.1169, 0.8271], ["O", 0.4894, 0.7007, 0.5434], ["O", 0.8026, 0.299, 0.8709], ["O", 0.5325, 0.8681, 0.865], ["O", 0.7171, 0.914, 0.7883], ["O", 0.9457, 0.8524, 0.9688], ["Ta", 0.1339, 0.6465, 0.8931], ["O", 0.4973, 0.324, 0.9484], ["O", 0.5798, 0.3761, 0.5215], ["O", 0.9362, 0.3016, 0.7496], ["Zr", 0.1353, 0.4461, 0.8189], ["O", 0.8879, 0.4218, 0.9786], ["O", 0.3615, 0.0647, 0.8024], ["Ta", 0.2004, 0.1169, 0.812], ["O", 0.6429, 0.6357, 0.8445], ["O", 0.2025, 0.0655, 0.871], ["O", 0.5132, 0.5299, 0.8963], ["O", 0.1208, 0.6447, 0.968], ["Ta", 0.568, 0.4734, 0.8356], ["O", 0.6028, 0.1548, 0.4652], ["O", 0.0523, 0.1133, 0.5565], ["O", 0.3038, 0.9975, 0.7232], ["O", 0.622, 0.0701, 0.6002], ["O", 0.2941, 0.2127, 0.4975], ["O", 0.1298, 0.6398, 0.8315], ["Ta", 0.1541, 0.1722, 0.9155], ["Ta", 0.1301, 0.7572, 0.7772], ["Ta", 0.4005, 0.9324, 0.7648], ["Ta", 0.7135, 0.0475, 0.7423], ["Ta", 0.3719, 0.4202, 0.9085], ["Ta", 0.2443, 0.8754, 0.6834], ["O", 0.5008, 0.3244, 0.8651], ["O", 0.598, 0.1351, 0.969], ["O", 0.9805, 0.8056, 0.7997], ["Ta", 0.6009, 0.6847, 0.6496], ["O", 0.4778, 0.9321, 0.486], ["O", 0.2648, 0.8502, 0.7963], ["O", 0.7858, 0.2855, 0.4917], ["O", 0.1642, 0.0614, 0.9592], ["Ta", 0.822, 0.8958, 0.5226], ["O", 0.2672, 0.7412, 0.5624], ["O", 0.8515, 0.2188, 0.9437], ["O", 0.785, 0.2674, 0.5692], ["O", 0.7724, 0.5068, 0.9091], ["O", 0.4255, 0.0488, 0.9106], ["Ta", 0.7477, 0.9829, 0.6261], ["Ta", 0.8999, 0.9544, 0.8105], ["Ta", 0.435, 0.0493, 0.5985], ["O", 0.1899, 0.2433, 0.6254], ["O", 0.0262, 0.187, 0.6769], ["Ta", 0.1543, 0.3933, 0.6066], ["O", 0.2535, 0.534, 0.6155], ["O", 0.477, 0.2037, 0.5566], ["O", 0.781, 0.9958, 0.9361], ["O", 0.064, 0.4915, 0.8963], ["O", 0.12, 0.1134, 0.4636], ["O", 0.3631, 0.8876, 0.9766], ["Zr", 0.403, 0.8618, 0.9127], ["O", 0.3037, 0.4904, 0.9543], ["O", 0.7895, 0.5187, 0.5369], ["O", 0.644, 0.5685, 0.9812], ["O", 0.9681, 0.4059, 0.8241], ["O", 0.9602, 0.9276, 0.491], ["O", 0.6565, 0.123, 0.8842], ["O", 0.5462, 0.0045, 0.7473], ["O", 0.4758, 0.526, 0.7908], ["Zr", 0.8308, 0.2922, 0.8042], ["O", 0.0771, 0.2988, 0.9519], ["Zr", 0.6087, 0.5534, 0.5354], ["O", 0.3942, 0.7951, 0.7175], ["Ta", 0.3655, 0.6364, 0.5881], ["O", 0.107, 0.6246, 0.4609], ["O", 0.7207, 0.0384, 0.6825], ["Ta", 0.3812, 0.8281, 0.5167], ["O", 0.2819, 0.0893, 0.5745], ["O", 0.6009, 0.5912, 0.4691], ["O", 0.9912, 0.4063, 0.492], ["O", 0.2462, 0.3664, 0.5564], ["O", 0.8169, 0.8717, 0.581], ["Ta", 0.3979, 0.3423, 0.5272], ["Ta", 0.6388, 0.8024, 0.8281], ["O", 0.4335, 0.4927, 0.5602], ["Zr", 0.6589, 0.197, 0.5333], ["O", 0.6896, 0.8242, 0.6481], ["Ta", 0.1918, 0.5601, 0.7076], ["O", 0.3342, 0.7276, 0.4748], ["O", 0.0565, 0.0289, 0.8065], ["O", 0.272, 0.7492, 0.8984], ["O", 0.0011, 0.3974, 0.5821], ["O", 0.0047, 0.7469, 0.896], ["O", 0.4535, 0.9162, 0.5685], ["O", 0.5866, 0.6276, 0.7057], ["O", 0.5142, 0.7441, 0.9426], ["O", 0.1628, 0.424, 0.7539], ["Ta", 0.187, 0.0873, 0.5232], ["O", 0.6364, 0.5846, 0.6052], ["Zr", 0.9197, 0.382, 0.9125], ["Zr", 0.0686, 0.0994, 0.6238], ["O", 0.3798, 0.9793, 0.6471], ["O", 0.6944, 0.4143, 0.8067]]}, "definitions": "The barrier for holes is the channel's valence edge less the insulator's, and that for electrons is the insulator's conduction edge less the channel's. By our own rule, the glass's valence edge passes over one filled level for every 20 anions, which in oxides usually puts it 0.2 to 0.7 eV under the highest, and with nitrogen can put it further. Its conduction edge passes over up to as many empty levels that are spread over fewer than ten atoms.", "run_times": ["r²SCAN and HSE06 on the channel's crystal in our DFT code (8 atoms): 49 s on 16 vCPUs (AMD EPYC).", "melt, quench and vibrations of the glass with PET-MAD, 6 runs (102 atoms): 1,715 to 2,335 s each on 4 vCPUs (AMD EPYC).", "r²SCAN relaxation of the glass in our DFT code, 6 runs (102 atoms): 155 to 706 s each on 16 vCPUs (AMD EPYC, Intel Xeon).", "levels of the glass in our DFT code, once with HSE06 and twice with dielectric-dependent PBE0, 6 runs (102 atoms): 249 to 494 s each on 16 vCPUs (AMD EPYC, Intel Xeon).", "melt and quench of the insulator on the channel with PET-MAD, 10 runs (219 atoms): 497 to 1,526 s each on 16 vCPUs (AMD EPYC, Intel Xeon).", "r²SCAN relaxation of the stack in our DFT code, 10 runs (219 atoms): 157 to 422 s each on 16 vCPUs (AMD EPYC, Intel Xeon)."]}